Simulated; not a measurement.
{"formula": "Rb2Al2As2O7", "space_group": "P-3m1", "property": "refractive index and optical absorption", "method": {"name": "r²SCAN by independent particles, moved to HSE06's gap, without excitons, local fields, phonons or spin–orbit coupling", "program": "dft", "known_error": "In our tests on 54 crystals with direct gaps over 1.2 eV, it missed the refractive index measured below the gap by 3% on average, while Abbe numbers were about a quarter too high, and absorption near the edge was often only half the measured."}, "notes": ["The remaining notes are on the crystal's structure and ground state.", "The gap in r²SCAN is typically 20 to 30% too narrow, by our tests."], "structure": {"cell": {"a": 5.495, "c": 8.566}, "sites": [["Rb", "2d", "1/3", "2/3", 0.4065], ["Al", "2c", 0, 0, 0.1975], ["As", "2d", "1/3", "2/3", 0.8294], ["O", "1a", 0, 0, 0], ["O", "6i", 0.1727, 0.8273, 0.7222]], "relaxed_in": "r²SCAN", "starting_structure": "a calculated one, made by putting other elements into a structure from the Materials Project or the Crystallography Open Database and relaxing it with the learned potential PET-OMat"}, "values": {"refractive_index_at_long_wavelengths": 1.67, "electronic_permittivity": 2.78, "refractive_index_at_589_nm": 1.69, "refractive_index_at_589_nm_by_polarisation": {"across c": 1.71, "along c": 1.65}, "birefringence_at_long_wavelengths": 0.051, "birefringence_at_589_nm": 0.057, "abbe_number": 40, "onset_of_direct_absorption_at_1_per_μm_eV": 5.7, "onset_above_band_gap_eV": 0.04, "onset_of_direct_absorption_at_10_per_μm_eV": 5.83, "direct_absorption_at_589_nm_per_μm": 0, "efficiency_of_an_ideal_solar_cell_0.5_μm_thick_by_direct_absorption_percent": 0.0}, "ground_state": {"method": "r²SCAN", "program": "dft", "energy_above_hull_meV_per_atom": 0, "magnetic_order": "none"}, "notes_on_the_results": {"notes": ["Every transition is moved up by 0.86 eV, which makes the least direct gap 5.70 eV, as in HSE06. The band gap in HSE06 is 5.66 eV, and without phonons nothing is absorbed between the two.", "The transition across r²SCAN's least direct gap, at K, is allowed: its Kane energy 2|p|²/m is 2.16 eV, as a mean over polarisations (3.2 across c and 0.00 along c). That is summed over the 2 transitions within about 0.03 eV of the lowest.", "Some polarisation reaches 1 per μm at 5.70 eV, and at 5.88 eV all of them do, a spread of 0.18 eV. By axis, it is first reached at 5.70 eV across c and 5.88 eV along c.", "Up to 13 eV, the mean ε₂, smoothed by 0.1 eV, has 6 peaks, of which the lowest in energy and the most prominent are 2.3 at 6.1 eV, 2.8 at 6.7 eV, 2.0 at 9.2 eV and 3.3 at 10.9 eV.", "The onsets share the error of HSE06's gap. In our tests on crystals other than halides to which it gave 4 to 6 eV, HSE06 missed 14 measured band gaps by 0.4 eV on average, nearly always too narrow, and 28 edges of absorption by as much, either way."]}, "run_times": {"this_property": ["HSE06 single point with band energies (13 atoms, 36 k-points, bands at 4 k-points): 12 s on 16 vCPUs (AMD EPYC).", "r²SCAN single point with independent-particle optics (13 atoms, 100 k-points, 94 bands, k·p interpolation between the k-points): 25 s on 4 vCPUs (AMD EPYC).", "r²SCAN single point with independent-particle optics (13 atoms, 100 k-points, 1 k-point for the optics, 28 empty bands): 11 s on 4 vCPUs (Intel Xeon).", "Together these used 5.6 vCPU-minutes."]}}